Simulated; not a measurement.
{"formula": "Zn3Ga2Cr12Se24", "space_group": "I-4m2", "property": "band gap", "method": {"name": "HSE06, without phonons or spin–orbit coupling", "program": "dft", "known_error": "In our tests on 44 magnetic insulators of 3d metals, HSE06 missed the measured gap, mostly an edge of absorption, by 0.7 eV on average, and was usually too wide."}, "notes": ["Whether the gap is direct is left open, since the calculated cell is nearly 3 copies of a smaller one, whose bands it folds together.", "HSE06 can open a false gap in a magnetic chalcogenide, pnictide or intermetallic compound of V, Cr, Fe, Co or Ni that is really a metal, or make a real gap far too wide: in one of our tests three times the measured one.", "The remaining notes are on the crystal's structure and ground state.", "r²SCAN can choose the wrong magnetic order, or give one to a crystal that really has none."], "structure": {"cell": {"a": 7.445, "c": 31.56}, "sites": [["Zn", "2a", 0, 0, 0], ["Zn", "4f", 0, 0.5, 0.0828], ["Ga", "4e", 0, 0, 0.331], ["Cr", "8i", 0.237, 0, 0.793], ["Cr", "8i", 0.2462, 0, 0.1266], ["Cr", "8i", 0.2497, 0, 0.4583], ["Se", "8i", 0.2311, 0, 0.5383], ["Se", "8i", 0.231, 0, 0.8724], ["Se", "8i", 0.2338, 0, 0.2053], ["Se", "8i", 0.2696, 0, 0.0452], ["Se", "8i", 0.2664, 0, 0.3771], ["Se", "8i", 0.2689, 0, 0.7117]], "relaxed_in": "r²SCAN", "starting_structure": "a calculated one from the Materials Project"}, "values": {"band_gap_eV": 0.79, "gap_type": null, "least_direct_gap_eV": null}, "ground_state": {"method": "r²SCAN", "program": "dft", "energy_above_hull_meV_per_atom": 1, "band_gap_eV": 0.33, "magnetic_order": "ferromagnetic"}, "run_times": {"this_property": ["HSE06 single point with band energies, 2 runs (41 atoms, 9 k-points, bands at 3 k-points, spin-polarised): 3.7 to 3.8 min each on 32 vCPUs (Intel Xeon).", "PBEsol+U single point, 6 runs (41 atoms, 9 k-points, spin-polarised): 30 s to 3.1 min each on 4 vCPUs, summing to 7.8 min.", "PBEsol+U search for the lowest filling of the orbitals (41 atoms, 9 k-points, spin-polarised, light settings): 4.7 min on 4 vCPUs (AMD EPYC).", "Together these used 4.8 vCPU-hours."]}}